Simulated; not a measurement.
{"formula": "Zr3Au2Al", "space_group": "Fd-3m", "property": "surface energy and work function", "of": {"face": "(1 1 1)", "terminations": ["half a plane of Al, with Au at 0.98 Å beneath it as cut", "half a plane of Al, with Au at 0.98 Å beneath it as cut"]}, "method": {"name": "r²SCAN on a slab", "program": "dft", "known_error": "In our r²SCAN tests, work functions were 0.2 eV too low on average and up to 0.7 (37 faces of 16 crystals), and five elements' mean surface energies within 21% of measurement; compounds' are untested."}, "notes": ["The surface stress is rough: in our test on one face of a metal, it went from 0.8 to 1.9 N/m with the mesh and the thickness.", "The cut leaves half of one plane on each side, and a face that ends in a whole plane can have very different values.", "The slab's two sides end in the same planes, but their atoms may lie differently, so its energy and stress are their means, and any pair of numbers has one for each.", "The slab is bare and stoichiometric. A learned potential (PET-OMat) chose its cut and starting positions, from which r²SCAN relaxed it, with its middle held. A reconstruction may have been missed, and no other thickness was tried.", "The values leave out spin–orbit coupling."], "values": {"mean_surface_energy_J_per_m2": 1.8, "work_function_eV": [4.17, 4.16], "mean_tensile_surface_stress_averaged_over_directions_N_per_m": 1.4, "outer_atoms_move_out_from_slab_middle_A": [{"Al": -0.24}, {"Al": -0.23}]}, "structure": {"origin_choice": 2, "cell": {"a": 12.363}, "sites": [["Zr", "48f", 0.4271, 0.125, 0.125], ["Au", "32e", 0.2126, 0.2126, 0.2126], ["Al", "16c", 0, 0, 0]], "relaxed_in": "r²SCAN", "starting_structure": "a calculated one from the Materials Project", "slab": {"atoms": 96, "thickness_A": 14.3, "surface_cell": {"a": 8.74, "b": 15.14, "gamma": 90.0}}}, "ground_state": {"method": "r²SCAN", "program": "dft", "energy_above_hull_meV_per_atom": 70, "magnetic_order": "none"}, "notes_on_the_results": {"notes": ["The cut breaks 13.6 Au–Al (2.71 Å), 13.6 Zr–Al (3.09 Å), 9.1 Au–Au (3.06 Å), 9.1 Zr–Au (3.06 Å) and 9.1 Zr–Zr (3.22 Å) bonds per nm², for the two new faces together.", "Another cut of this face gives 1.77 J/m², as the mean of its two sides."]}, "run_times": {"this_property": ["The learned potential PET-OMat, first guess at the structure, which DFT may not use (24 atoms): 8 s on 4 vCPUs (Intel Xeon).", "The learned potential PET-OMat, screening and relaxations of candidate slabs, 4 runs: from 70 s (at most 112 atoms, 1 face) to 2.2 min (at most 112 atoms, 6 faces) on 16 vCPUs, summing to 6.5 min.", "r²SCAN relaxation in a fixed cell, 6 runs (cell with vacuum): from 72 s (48 atoms, 25 k-points, 7 steps) to 8.3 min (96 atoms, 15 k-points, 9 steps) on 16 vCPUs (AMD EPYC), summing to 21 min.", "r²SCAN single point, 11 runs: from 43 s (24 atoms, 490 k-points) to 4.5 min (96 atoms, 28 k-points, cell with vacuum) on 16 vCPUs (AMD EPYC), summing to 24 min.", "Together these used 14 vCPU-hours.", "These runs were for 6 cuts of its faces together."]}}